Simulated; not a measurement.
{"formula": "Ba2Ag5GaAl4", "space_group": "Amm2", "property": "orbital make-up of the electronic states", "method": {"name": "r²SCAN, with Löwdin's projections of the states", "program": "our DFT code", "known_error": "In our tests on 61 crystals, our DFT code and VASP agreed within 0.05 eV on a centre and 1 point on a share nine times in ten, but another choice of orbitals often changes a share by 10 to 60% of itself, and typically moves a centre by 0.1 eV, or by 0.3 for an early metal's d and 0.7 for a metal's p."}, "notes": ["Our DFT code projects the states on free atoms' orbitals, made orthogonal by Löwdin's method, and our own script averages over energy, so counts and shares are approximate.", "A shell's centre is the mean energy of the middle 80% of its filled states, over all its element's atoms, and its marks are the means around their 10% and 90% points. Its count includes its share of the bonds, so a formally empty shell has one too.", "Energies are from the Fermi level, and states are counted down to −12 eV, or −17 for Ba 5p, Ga 4s, Ga 4p and Al 3p. A shell may have gaps between its marks, so its centre is a mean and needn't be a level. Weight in a distant band can pull a mark far out, and the centre too.", "Densities of states are of both spins, and are converged to about 5%, except beside narrow peaks and in dips. Those at the Fermi level are averaged over about 0.1 eV, so beside a steep edge they take in its tail.", "The rest of the states lies in shells that aren't named, such as most elements' outer s, or in no orbital, as between the atoms. Most metals' empty p shells aren't projected on, so their neighbours' counts and shares take in part of that weight.", "The empty d shell of Ba is projected on for the shares, and not for the counts.", "The d shell of Ba is wide enough to take in part of the neighbours' states, so its weight at the Fermi level can be too high.", "These states are calculated without spin–orbit coupling, which would split Ba 5p."], "values": {"filled_shells": {"Ba 5p": {"electrons_per_atom": 6.0, "centre_eV": -13.97, "lower_mark_eV": -14.2, "upper_mark_eV": -13.6}, "Ag 4d": {"electrons_per_atom": 9.8, "centre_eV": -5.4, "lower_mark_eV": -6.3, "upper_mark_eV": -4.5}, "Ga 4s": {"electrons_per_atom": 1.2, "centre_eV": -6.44, "lower_mark_eV": -9.1, "upper_mark_eV": -1.8}, "Ga 4p": {"electrons_per_atom": 2.7, "centre_eV": -2.86, "lower_mark_eV": -7.4, "upper_mark_eV": -0.5}, "Al 3p": {"electrons_per_atom": 2.7, "centre_eV": -3.07, "lower_mark_eV": -7.1, "upper_mark_eV": -0.5}}, "states_at_the_fermi_level_per_eV_per_atom": 0.34, "mean_states_per_eV_per_atom_in_ranges_from_the_fermi_level": {"−1.5 to 0 eV": 0.4, "−0.3 to 0 eV": 0.33, "0 to 0.3 eV": 0.33, "0 to 1.5 eV": 0.32}, "shares_at_the_fermi_level_percent": {"Al 3p": 33, "Ba 5d": 30, "Ga 4p": 9, "Ag 4d": 5, "Ga 4s": 1, "the rest": 22}, "states_at_the_fermi_level_per_eV_per_atom_of_its_element": {"Ba 5d": 0.6, "Ag 4d": 0.043, "Ga 4s": 0.056, "Ga 4p": 0.35, "Al 3p": 0.33}}, "structure": {"cell": {"a": 5.516, "b": 11.051, "c": 8.701}, "sites": [["Ba", "2a", 0, 0, 0], ["Ba", "2b", 0.5, 0, 0.3502], ["Ag", "2a", 0, 0, 0.6039], ["Ag", "4d", 0, 0.2007, 0.3914], ["Ag", "4e", 0.5, 0.1942, 0.9429], ["Ga", "2b", 0.5, 0, 0.7534], ["Al", "8f", 0.2503, 0.2026, 0.6651]], "relaxed_in": "r²SCAN", "starting_structure": "a calculated one, made by putting other elements into a structure from the Materials Project or the Crystallography Open Database and relaxing it with the learned potential PET-OMat"}, "ground_state": {"method": "r²SCAN", "program": "our DFT code", "energy_above_hull_meV_per_atom": 0, "magnetic_order": "none"}, "notes_on_the_results": {"notes": ["Within 1.5 eV of the Fermi level the density of states, per eV and atom and averaged over about 0.1 eV, is highest (0.51) at −0.60 eV. It stays above half of that from −2.28 to +0.33 eV, which reaches beyond those 1.5 eV. Within 1.5 eV of the Fermi level it is lowest (0.23) at +0.45 eV."]}, "run_times": {"this_property": ["Our DFT code, r²SCAN single point with density of states, 2 runs (12 atoms, 175 k-points, 1,200-point k-mesh for the density of states): 55 to 72 s each on 16 vCPUs (AMD EPYC).", "Of these, the runs added for the analysis of the shells (methods run: r²SCAN) used 19 vCPU-minutes.", "Of these, the runs added for the analysis of the Fermi level (methods run: r²SCAN) used 15 vCPU-minutes.", "A calculation may also rest on runs that weren't added for it."]}}